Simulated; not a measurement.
{"material": "Mg3FeAl9Si5", "space_group": "P-62m (189)", "method": "Plane-wave PAW DFT in our DFT code, on a perfect, fully ordered crystal, which may really be disordered, or stable only at another pressure or temperature. The main method, r²SCAN, relaxed it at 0 K within its space group, and searched its primitive cell for a lower electronic or magnetic state. Its Fermi surface is in r²SCAN, PBEsol, LAK (the meta-GGA of Lebeda, Aschebrock and Kümmel) and HSE06, all from that structure and any moments, with no further search. Spin–orbit coupling is left out unless it's named. The interpolated bands were cut into sheets at a row of energies, for a thermal mean at 295 K, and Chambers's formula was summed over the electrons' semiclassical orbits on them, without magnetic breakdown. Except in any section on phonons, the scattering isn't calculated. Every state is assumed to have either the same mean free path λ or the same relaxation time, whose size then cancels from the weak-field Hall coefficient. In PBEsol the sheets are the program's coarser ones, since the run with the usual ones failed. The Hall tensors for assumed scattering in PBEsol, at 295 K, and any bands' parts of them, come instead from further runs, in which our own code summed the weak-field limit of Chambers's formula over the sheets' triangles, with no orbits. Those sheets were cut at the usual accuracy, though in PBEsol without the program's optional refinement.", "definitions": "The Hall tensor R is that of E = (R B) × J, and is negative for electrons. Its mean is a third of its trace. The Hall density is 1/|eR|, from that mean, and counts the carriers only for a single round pocket. ρλ is the resistivity times an equal path, and its mean is that of the mean conductivity. The Hall mobility is the size of the mean R over the mean resistivity, so in an anisotropic metal it mixes directions. It's left out where the anisotropy is extreme, or puts it above the mobility for every choice of axes. The ballistic conductance is per area of the named plane. x lies along a, y in the plane of a and b, and z at right angles to both.", "tests": "Our tests, as shares of a Hall tensor's largest component (or of 0.5e-10 m³/C, if that is more), for assumed scattering: in the main method, finer meshes and sheets moved about 4,000 metals' tensors at 0 K by a median 0.3%, about one in 100 by over 10%, and the worst by 56%. Our own sum over the triangles stands in for the orbits where the usual sheets failed, where ρλ differs over tenfold between directions, or where the tensors at 0 and 295 K lie very far apart. In PBEsol, VASP with BoltzTraP2 repeated 131 cells of up to 8 atoms within a median 2.5% for equal paths and 5% for equal times, though a tenth were over about 20% off, and the worst 73%. The finer settings moved the mean transverse magnetoresistance at 100 T nm by a median 0.3% of itself and up to 20%, where it's over 0.001%. HSE06's k-mesh is twice as coarse as the others', and neither it nor the phonons' meshes were tested.", "lab_check": "Our Hall coefficients missed their lab check, which was fixed beforehand for equal paths. In 15 nonmagnetic compounds at room temperature, two of them silicides and none an aluminide, the main method's differed from the measured ones by a median 59%, with one sign wrong, and 5 of 14 elements' signs were wrong too. For equal times the compounds' differed by 57%, with no sign wrong. With the phonons' own scattering they differed by 39%, with no sign wrong, in the 14 that gave a value. Most of the measurements are of films or were read off figures, and three doubtful ones were left out. Other studies of three of our worst misses, which we looked for only afterwards, differ from those used by up to tenfold and lie nearer to ours, so these figures may overstate our errors up to twofold.", "with_the_phonons'_scattering": "Its phonons weren't calculated, so its stability is unchecked too.", "Hall_coefficient_at_295_K_for_assumed_scattering_1e-10_m3_C": {"r²SCAN": {"equal_mean_free_paths": {"field along a": 5.96, "field along c": -5.01, "mean": 2.3}, "equal_relaxation_times": {"field along a": 6.93, "field along c": -8.55, "mean": 1.77}}, "PBEsol": {"equal_mean_free_paths": {"field along a": 9.26, "field along c": -2.9, "mean": 5.21}, "equal_relaxation_times": {"field along a": 9.43, "field along c": -6.97, "mean": 3.96}}, "LAK": {"equal_mean_free_paths": {"field along a": 4.02, "field along c": -6.24, "mean": 0.601}, "equal_relaxation_times": {"field along a": 5.75, "field along c": -9.17, "mean": 0.778}}, "HSE06": {"equal_mean_free_paths": {"field along a": 0.234, "field along c": -8.65, "mean": -2.73}, "equal_relaxation_times": {"field along a": 2.77, "field along c": -10.4, "mean": -1.63}}}, "its_mean_for_equal_paths": {"sign": "The methods disagree on its sign.", "range_across_methods_1e-10_m3_C": 7.94, "as_percent_of_their_mean_size": 290.0}, "from_that_mean": {"r²SCAN": {"sign": "as of holes", "Hall_density_1e22_per_cm3": 2.72, "Hall_density_per_atom": 0.444, "Hall_mobility_for_each_nm_of_path_cm2_V_s": 0.77}, "PBEsol": {"sign": "as of holes", "Hall_density_1e22_per_cm3": 1.2, "Hall_density_per_atom": 0.196, "Hall_mobility_for_each_nm_of_path_cm2_V_s": 1.91}, "HSE06": {"sign": "as of electrons", "Hall_density_1e22_per_cm3": 2.29, "Hall_density_per_atom": 0.374, "Hall_mobility_for_each_nm_of_path_cm2_V_s": 0.868}}, "by_band_in_r²SCAN_for_equal_paths": {"about": "The bands near the Fermi level, upwards in energy, but for those with next to no part. Two that a screw axis sticks together on a face of the zone count as one.", "bands": [{"percent_of_the_conductivity": 0.0, "part_of_the_mean_Hall_coefficient_1e-10_m3_C": 0.008}, {"percent_of_the_conductivity": 0.0, "part_of_the_mean_Hall_coefficient_1e-10_m3_C": 0.011}, {"percent_of_the_conductivity": 4.4, "part_of_the_mean_Hall_coefficient_1e-10_m3_C": 1.71}, {"percent_of_the_conductivity": 95.6, "part_of_the_mean_Hall_coefficient_1e-10_m3_C": 0.606}, {"percent_of_the_conductivity": 0.0, "part_of_the_mean_Hall_coefficient_1e-10_m3_C": -0.033}]}, "magnetoresistance": {"about": "The rise of the resistivity in a field, in % and to no finer than 0.001, for equal paths. It depends only on the field times the path. A mean is over fields and currents along x, y and z. These values have no lab check.", "transverse_mean": {"r²SCAN": {"100 T nm": 2.1, "1000 T nm": 67.0}, "PBEsol": {"100 T nm": 2.7, "1000 T nm": 72.0}, "LAK": {"100 T nm": 2.0, "1000 T nm": 66.0}, "HSE06": {"100 T nm": 2.0, "1000 T nm": 69.0}}, "longitudinal_mean": {"r²SCAN": {"100 T nm": 1.2, "1000 T nm": 22.0}, "PBEsol": {"100 T nm": 1.3, "1000 T nm": 25.0}, "LAK": {"100 T nm": 1.1, "1000 T nm": 22.0}, "HSE06": {"100 T nm": 1.1, "1000 T nm": 21.0}}, "in_r²SCAN_at_100_T_nm": {"field along x": {"current along x": 1.2, "current along y": 2.0, "current along z": 2.6}, "field along y": {"current along x": 2.0, "current along y": 1.2, "current along z": 2.6}, "field along z": {"current along x": 1.8, "current along y": 1.8, "current along z": 1.2}}}, "Fermi_surface": {"r²SCAN": {"rho_lambda_1e-16_ohm_m2": {"along a": 29.7, "along c": 30.1, "mean": 29.9}, "mean_speed_1e5_m_s": 5.58, "ballistic_conductance_1e15_S_m2": {"(0001)": 0.242, "(10-10)": 0.248, "(11-20)": 0.252, "(10-11)": 0.251}}, "PBEsol": {"rho_lambda_1e-16_ohm_m2": {"along a": 27.9, "along c": 26.1, "mean": 27.3}, "mean_speed_1e5_m_s": 5.4, "ballistic_conductance_1e15_S_m2": {"(0001)": 0.278, "(10-10)": 0.269, "(11-20)": 0.272, "(10-11)": 0.275}}, "LAK": {"rho_lambda_1e-16_ohm_m2": {"along a": 30.5, "along c": 31.8, "mean": 30.9}, "mean_speed_1e5_m_s": 5.64, "ballistic_conductance_1e15_S_m2": {"(0001)": 0.229, "(10-10)": 0.241, "(11-20)": 0.245, "(10-11)": 0.243}}, "HSE06": {"rho_lambda_1e-16_ohm_m2": {"along a": 30.8, "along c": 32.8, "mean": 31.5}, "mean_speed_1e5_m_s": 6.07, "ballistic_conductance_1e15_S_m2": {"(0001)": 0.222, "(10-10)": 0.237, "(11-20)": 0.242, "(10-11)": 0.239}}}, "at_0_K": {"Hall_coefficient_1e-10_m3_C": {"r²SCAN": {"equal_mean_free_paths": {"field along a": 4.06, "field along c": -5.61, "mean": 0.833}, "equal_relaxation_times": {"field along a": 5.91, "field along c": -9.08, "mean": 0.911}}}, "largest_change_of_a_component_with_finer_meshes_and_sheets_in_r²SCAN": {"equal_mean_free_paths": {"1e-10_m3_C": 0.013, "percent_of_the_largest_component": 0.2}, "equal_relaxation_times": {"1e-10_m3_C": 0.022, "percent_of_the_largest_component": 0.2}}}, "copper_calculated_likewise": {"Hall_coefficient_at_295_K_1e-10_m3_C": {"with_the_phonons'_scattering": {"r²SCAN": -0.399, "PBEsol": -0.389, "RPBE": -0.477}, "equal_mean_free_paths": {"r²SCAN": -0.357, "PBEsol": -0.358, "LAK": -0.35, "HSE06": -0.375}, "equal_relaxation_times": {"r²SCAN": -0.452, "PBEsol": -0.453, "LAK": -0.444, "HSE06": -0.472}}, "transverse_magnetoresistance_at_100_T_nm_percent": {"r²SCAN": 0.027, "PBEsol": 0.027, "LAK": 0.027, "HSE06": 0.028}}, "structure_in_r²SCAN": {"conventional_cell": {"lengths_A": [6.5871, 6.5871, 7.8409], "angles_deg": [90.0, 90.0, 120.0]}, "primitive_vectors_A": [[6.5871, 0.0, 0.0], [-3.2936, 5.7046, 0.0], [0.0, 0.0, 7.8409]], "fractional_sites": [["Mg", 0.4174, 0.0, 0.0], ["Mg", 0.0, 0.4174, 0.0], ["Mg", 0.5826, 0.5826, 0.0], ["Fe", 0.0, 0.0, 0.5], ["Al", 0.3753, 0.0, 0.5], ["Al", 0.0, 0.3753, 0.5], ["Al", 0.6247, 0.6247, 0.5], ["Al", 0.7508, 0.0, 0.2784], ["Al", 0.0, 0.7508, 0.2784], ["Al", 0.2492, 0.2492, 0.2784], ["Al", 0.7508, 0.0, 0.7216], ["Al", 0.0, 0.7508, 0.7216], ["Al", 0.2492, 0.2492, 0.7216], ["Si", 0.0, 0.0, 0.0], ["Si", 0.3333, 0.6667, 0.2615], ["Si", 0.3333, 0.6667, 0.7385], ["Si", 0.6667, 0.3333, 0.7385], ["Si", 0.6667, 0.3333, 0.2615]]}, "run_times": ["r²SCAN relaxation of the crystal, with a search for lower electronic states, in our DFT code (18 atoms): 309 s on 32 vCPUs (Intel Xeon).", "r²SCAN Fermi sheets at 295 K, with their orbits in a magnetic field, in our DFT code (18 atoms): 299 s on 16 vCPUs (AMD EPYC).", "r²SCAN Fermi sheets at 0 K, with their orbits in a magnetic field, in our DFT code, 2 runs (18 atoms): 49 to 56 s each on 16 vCPUs (AMD EPYC, Intel Xeon).", "PBEsol Fermi sheets at 295 K, with their orbits in a magnetic field, in our DFT code, in which at least one calculation stopped for want of memory: 163 s on 16 vCPUs (Intel Xeon).", "PBEsol Fermi sheets at 295 K, with their orbits in a magnetic field, in our DFT code (18 atoms): 106 s on 16 vCPUs (Intel Xeon).", "LAK Fermi sheets at 295 K, with their orbits in a magnetic field, in our DFT code (18 atoms): 86 s on 16 vCPUs (AMD EPYC).", "HSE06 Fermi sheets at 295 K, with their orbits in a magnetic field, in our DFT code (18 atoms): 504 s on 16 vCPUs (Intel Xeon).", "PBEsol Fermi sheets at 295 K, for the sum over their triangles, in our DFT code (18 atoms): 80 s on 16 vCPUs (Intel Xeon)."]}